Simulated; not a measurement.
{"formula": "Bi2Se3", "space_group": "P-3m1", "property": "phonon spectrum", "method": {"name": "harmonic phonons by finite displacements in r²SCAN+rVV10", "program": "The DFT code for the forces and phonopy 4.13 for the interpolation, with our own scripts for the force constants and sums", "known_error": "In our tests of r²SCAN on insulators without moments, the highest optical frequency at Γ, without any longitudinal shift, was typically 1.3% from the measured one (91 crystals) and the entropy at 298 K 1.2% (62), with nine in ten within about 6 and 4%, but one soft polar mode was 30% too low."}, "notes": ["The force constants are from frozen waves at 4 distinct wavevectors, on a superlattice that is at least 8 Å across.", "The LO–TO splitting is from Born charges and ε∞ found by perturbation theory with r²SCAN.", "The sums over the modes are given whether or not the crystal survives to each temperature, and leave out anharmonicity and thermal expansion.", "An instability between the calculated wavevectors could be missed, as could a weak one to a uniform strain.", "The Debye temperature is that of a Debye spectrum with the same mean frequency, and can lie far from the usual one, which rests on the sound waves.", "The dispersion's lines are in the reciprocal axes of the conventional cell, and run from Γ up to the wave that doubles the primitive cell. A point with * is interpolated, which is least sure for the lowest branches, and can make a real mode imaginary. At ζ = 0 the longitudinal modes have their shift for that direction. On a superlattice under 10 Å across, a low mode with * can be off by half or more, as one was in our test of HfVGe.", "The vibrations are calculated without spin–orbit coupling, which can shift them with such heavy atoms.", "The remaining notes are on the crystal's structure and ground state.", "The ground state's two gaps alone don't show whether spin–orbit coupling has inverted the bands.", "Without spin–orbit coupling, the gap in r²SCAN+rVV10 of a compound of Pb, Bi or Po can be far wider than the real one, as it is in PbTe and Bi₂Te₃.", "With spin–orbit coupling a gap in r²SCAN+rVV10 is usually too narrow, unless the bands are inverted, so it needn't be nearer the real one than the gap without."], "caution": "Some of these results are doubtful; see the notes after them.", "structure": {"cell": {"a": 4.137, "c": 9.974}, "sites": [["Bi", "2d", "1/3", "2/3", 0.1941], ["Se", "1a", 0, 0, 0], ["Se", "2d", "1/3", "2/3", 0.65]], "relaxed_in": "r²SCAN+rVV10", "starting_structure": "a calculated one from the Alexandria database"}, "values": {"has_imaginary_modes": false, "highest_frequency_cm-1": 184, "optical_frequencies_at_gamma_cm-1": [41, 41, 75, 80, 80, 132, 132, 136, 136, 153, 172, 184], "frequencies_at_zone_boundary_cm-1": {"A": [13, 13, 27, 39, 39, 67, 79, 79, 132, 132, 137, 137, 161, 182, 183], "M": [39, 46, 55, 55, 72, 87, 88, 92, 117, 127, 135, 135, 148, 160, 166], "L": [41, 46, 54, 56, 72, 83, 90, 93, 121, 126, 134, 137, 146, 160, 167]}, "dispersion_cm-1": {"(ζ, 0, 0)": {"ζ = 0": [0, 0, 0, 41, 41, 75, 80, 132, 132, 132, 136, 153, 170, 172, 184], "ζ = 1/8*": [16, 28, 39, 43, 53, 72, 87, 129, 131, 132, 136, 150, 166, 170, 179], "ζ = 1/4*": [35, 43, 47, 55, 66, 79, 103, 119, 122, 125, 133, 146, 155, 167, 172], "ζ = 3/8*": [41, 46, 52, 53, 70, 90, 96, 103, 117, 128, 130, 138, 148, 162, 169], "ζ = 1/2": [39, 46, 55, 55, 72, 87, 88, 92, 117, 127, 135, 135, 148, 160, 166]}, "(ζ, ζ, 0)": {"ζ = 0": [0, 0, 0, 41, 41, 75, 80, 132, 132, 132, 136, 153, 170, 172, 184], "ζ = 1/6*": [40, 49, 49, 54, 67, 80, 107, 115, 119, 127, 132, 142, 155, 162, 168], "ζ = 1/4*": [45, 47, 56, 58, 73, 88, 106, 112, 117, 123, 131, 131, 141, 156, 158], "ζ = 1/3*": [44, 44, 59, 59, 79, 93, 111, 114, 114, 126, 126, 126, 131, 153, 153], "ζ = 1/2": [39, 46, 55, 55, 72, 87, 88, 92, 117, 127, 135, 135, 148, 160, 166]}, "(0, 0, ζ)": {"ζ = 0": [0, 0, 0, 41, 41, 75, 80, 80, 132, 132, 136, 136, 159, 182, 184], "ζ = 1/8*": [5, 5, 9, 41, 41, 74, 80, 80, 132, 132, 136, 136, 160, 182, 184], "ζ = 1/4*": [9, 9, 18, 40, 40, 71, 80, 80, 132, 132, 137, 137, 160, 182, 184], "ζ = 3/8*": [12, 12, 24, 40, 40, 68, 79, 79, 132, 132, 137, 137, 161, 182, 183], "ζ = 1/2": [13, 13, 27, 39, 39, 67, 79, 79, 132, 132, 137, 137, 161, 182, 183]}}, "density_of_states": {"bin_width_cm-1": 10, "percent_of_modes": [0, 0, 1, 2, 13, 11, 3, 5, 5, 4, 5, 8, 11, 10, 6, 6, 7, 2, 0]}, "mean_frequency_cm-1": 103, "mean_frequency_by_element_cm-1": {"Bi": 75, "Se": 122}, "debye_temperature_of_the_mean_frequency_K": 197, "widest_gap_cm-1": 0, "zero_point_energy_meV_per_atom": 19.1, "vibrational_free_energy_meV_per_atom": {"50 K": 18, "100 K": 10, "200 K": -20, "298 K": -61, "600 K": -234, "1000 K": -522}, "vibrational_entropy_J_per_K_mol_atoms": {"50 K": 8.5, "100 K": 20.3, "200 K": 35.8, "298 K": 45.4, "600 K": 62.6, "1000 K": 75.3}, "isochoric_heat_capacity_J_per_K_mol_atoms": {"50 K": 13.1, "100 K": 20.5, "200 K": 23.7, "298 K": 24.4, "600 K": 24.8, "1000 K": 24.9}, "isochoric_specific_heat_at_298_K_J_per_g_K": 0.186, "mean_on_site_force_constant_N_per_m": {"Bi": 88, "Se": 74}, "rms_displacement_along_one_axis_at_298_K_Å": {"Bi": 0.112, "Se": 0.106}, "rms_displacement_along_one_axis_at_0_K_Å": {"Bi": 0.037, "Se": 0.045}, "rms_displacement_by_axis_at_298_K_Å": {"Bi": {"c": 0.129, "perpendicular to c": 0.102}, "Se": {"c": 0.114, "perpendicular to c": 0.101}}}, "measured": ["Measured on Bi2Se3 (R-3m): Debye temperature 182 K.", "Measured on Bi2Se3 (R-3m): Debye temperature 182 K (calorimetric, low-temperature specific heat).", "Measured on Bi2Se3 (R-3m): Debye temperature 182 K (0 K).", "Measured on Bi2Se3 (R-3m): heat capacity 124.3 J/(mol K) (298 K).", "Measured on Bi2Se3 (rhombohedral alpha, R-3m): highest zone-centre phonon 172 cm⁻¹ (single crystal, Raman spectroscopy).", "Measured on Bi2Se3 (R-3m): standard entropy 243.5 J/(mol K) (single crystal, 298.15 K, third law heat capacity).", "Measured on Bi2Se3 (R-3m): standard entropy 49.02 J/(K·mol of atoms) (polycrystal, 298 K, EMF of concentration cells)."], "ground_state": {"method": "r²SCAN+rVV10", "program": "dft", "energy_above_hull_meV_per_atom": 0, "magnetic_order": "none"}, "notes_on_the_results": {"notes": ["The optical frequencies at Γ are without the shift of the longitudinal modes, which takes none above the highest.", "The zone's boundary is listed only where a wave doubles the cell. The softest mode there has 66% of its kinetic energy on Bi and 34% on Se, and moves the atoms mostly perpendicular to c.", "The spectrum has no gap wider than 6 cm⁻¹.", "The displacements are rough, since they rest on long waves that slide layers, chains or molecules past one another.", "The remaining notes are on the crystal's structure and ground state.", "The crystal's relaxation began in space group C2/m with 5 atoms in the primitive cell, and ended within 0.03 Å of the higher symmetry of space group P-3m1."]}, "run_times": {"this_property": ["r²SCAN+rVV10 single point (5 atoms, 576 k-points): 14 s on 4 vCPUs (AMD EPYC).", "r²SCAN+rVV10 single point, 21 runs: from 18 s (5 atoms, 576 k-points) to 52 s (10 atoms, 288 k-points) on 16 vCPUs (AMD EPYC), summing to 12 min.", "r²SCAN DFPT permittivity and Born charges with their ground state (5 atoms, 243 k-points, 1,176-point k-mesh for the field's response in a reduced basis, 3,200-point k-mesh for the sum of the electric susceptibility): 3.1 min on 16 vCPUs (AMD EPYC).", "phonopy, phonon spectrum and thermal properties from given force constants (5 atoms): 2 s on 4 vCPUs (AMD EPYC).", "phonopy, phonon density of states from given force constants (5 atoms): 2 s on 4 vCPUs (AMD EPYC).", "phonopy, phonon dispersion from given force constants (5 atoms): 2 s on 4 vCPUs (AMD EPYC).", "Together these used 3.9 vCPU-hours."]}}